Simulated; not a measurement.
{"formula": "CsPu2F8", "space_group": "C2/m", "property": "effective masses", "method": {"name": "r²SCAN without spin–orbit coupling or phonons, as the bare bands' conductivity masses, averaged over each edge's carriers at 300 K", "program": "The DFT code and BoltzTraP2 26.3.1", "known_error": "Our tests don't cover masses that fail their checks, or that are from a gap under 0.1 eV."}, "notes": ["Carrier masses, by BoltzTraP2 on the DFT code's bands in r²SCAN without spin–orbit coupling, whose gap is 0.09 eV. They are averaged over the carriers in all of a band edge's valleys at 300 K, with one relaxation time. The figures in these notes are only a guide, and aren't given as values.", "Values are capped at 50 mₑ. A heavier mass is only rough, and the interpolation's noise can make it far too light.", "In reality an actinide's 5f bands are much changed by spin–orbit coupling and by correlation, which are left out, so the figures for any edge that is made of them are only a rough guide.", "The remaining notes are on the crystal's structure and ground state.", "A partly filled 5f shell has several states in r²SCAN, and a calculation can end in one that is up to 0.1 eV per atom above the lowest, with another gap and another ranking of the magnetic orders.", "r²SCAN puts the filled 5f levels of plutonium too high and the empty ones too low, so the real gap may be much wider than r²SCAN's, as it was by 1.5 to 2 eV in our tests of three dioxides.", "r²SCAN can choose the wrong magnetic order, or give one to a crystal that really has none."], "caution": "Some of these results are doubtful; see the notes after them.", "structure": {"cell": {"a": 7.148, "b": 11.286, "c": 4.505, "beta": 96.04}, "sites": [["Cs", "2a", 0, 0, 0], ["Pu", "4h", 0, 0.3267, 0.5], ["F", "4g", 0, 0.2762, 0], ["F", "4i", 0.4054, 0, 0.2534], ["F", "8j", 0.1886, 0.1516, 0.5619]], "relaxed_in": "r²SCAN", "starting_structure": "a calculated one from the Alexandria database"}, "values": {"electron_mass_mₑ": null, "hole_mass_mₑ": null}, "ground_state": {"method": "r²SCAN", "program": "dft", "energy_above_hull_meV_per_atom": 0, "magnetic_order": "antiferromagnetic"}, "notes_on_the_results": {"notes": ["Electrons: 190 mₑ at 3° from c, 230 along b and 600 at 3° from the normal to the bc plane, with a harmonic mean of 270. Their density-of-states mass, with all bands and valleys, is 25.6 mₑ. At the edge's own wavevector, the next band of its spin lies 0.25 eV higher. Among the states within 0.1 eV of the edge, that vertical distance falls to about 0.24 eV.", "Holes: 210 mₑ at 3° from c, 220 along b and 640 at 3° from the normal to the bc plane, with a harmonic mean of 280. Their density-of-states mass, with all bands and valleys, is 23.9 mₑ. At the edge's own wavevector, the next band of its spin lies 1.13 eV lower. Among the states within 0.1 eV of the edge, that vertical distance falls to about 1.09 eV.", "The magnetic cell is twice as large as the crystal's primitive cell. That folds the bands, so the next band can be the same one, brought from another wavevector.", "With a gap under 0.1 eV the masses are unsure, since a slight error in the levels could close it, or change a light mass greatly.", "The remaining notes are on the crystal's structure and ground state.", "The ground state's moments on plutonium are the spins alone, without the orbital moments that spin–orbit coupling brings. The real moments on plutonium, and their order, may be quite different, or they may vanish."]}, "run_times": {"this_property": ["r²SCAN single point with band energies, 4 runs (22 atoms, 240 k-points, spin-polarised): from 67 s (bands at 47 k-points) to 2.1 min (bands at 320 k-points) on 16 vCPUs (AMD EPYC), summing to 6.4 min.", "BoltzTraP2, band interpolation and Boltzmann transport (22 atoms, 8 bands, 47 irreducible k-points): 4 s on 4 vCPUs (Intel Xeon).", "Together these used 1.7 vCPU-hours."]}}